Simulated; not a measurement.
{"formula": "NiSn3F9", "space_group": "Cc", "property": "band gap", "method": {"name": "HSE06, without phonons or spin–orbit coupling, but for the values that name the coupling", "program": "dft", "known_error": "In our tests on 44 magnetic insulators of 3d metals, HSE06 missed the measured gap, mostly an edge of absorption, by 0.7 eV on average, and was usually too wide."}, "notes": ["HSE06's band edges were sought on its k-mesh, at points where the ground state's bands lie at or near their edges, and where its own levels pointed to a narrower gap. So a place that symmetry doesn't fix is usually taken from those bands, and is only rough.", "That is with the moments along c, and is only an estimate, since a magnet's band edges may be other states in the two methods.", "Coordinates of k are in the reciprocal axes of the conventional cell.", "The remaining notes are on the crystal's structure and ground state.", "r²SCAN+U can choose the wrong magnetic order, or give one to a crystal that really has none."], "caution": "The crystal's structure or ground state is in some doubt; see the notes after the results.", "values": {"band_gap_eV": 1.49, "gap_type": "indirect", "valence_top_at": "zone-boundary point k = (0, 0, 0.5)", "conduction_bottom_at": "near k = (0.92, 0.28, −0.5)", "least_direct_gap_eV": 1.62, "least_direct_gap_at": "zone-boundary point k = (1, 0, −0.5)", "band_gap_with_spin_orbit_eV": 1.47, "sizes_of_the_largest_moments_within_atomic_spheres_μB": {"Ni": 1.75, "Sn": 0.13}}, "structure": {"cell": {"a": 13.86, "b": 7.162, "c": 9.412, "beta": 114.5}, "sites": [["Ni", "4a", 0, 0.1902, 0], ["Sn", "4a", 0.0647, 0.4869, 0.2906], ["Sn", "4a", 0.2397, 0.0108, 0.3654], ["Sn", "4a", 0.3309, 0.4334, 0.7065], ["F", "4a", 0.0346, 0.2247, 0.8156], ["F", "4a", 0.0475, 0.4631, 0.0562], ["F", "4a", 0.1475, 0.1116, 0.1422], ["F", "4a", 0.1646, 0.289, 0.4285], ["F", "4a", 0.2057, 0.4023, 0.8123], ["F", "4a", 0.3178, 0.1433, 0.7377], ["F", "4a", 0.3515, 0.2169, 0.3724], ["F", "4a", 0.4395, 0.4375, 0.9404], ["F", "4a", 0.4754, 0.2879, 0.6931]], "relaxed_in": "r²SCAN+U (U = 2.4 eV on Ni)", "starting_structure": "a calculated one from the Alexandria database"}, "ground_state": {"method": "r²SCAN+U", "program": "dft", "energy_above_hull_meV_per_atom": 127, "band_gap_eV": 0.75, "band_gap_with_spin_orbit_eV": 0.72, "magnetic_order": "antiferromagnetic"}, "notes_on_the_results": {"notes": ["The gap with spin–orbit coupling is HSE06's, less the 0.02 eV that the coupling takes from the gap in r²SCAN+U on this structure.", "The remaining notes are on the crystal's structure and ground state.", "A non-collinear magnetic order, of which none was calculated, is likely to be lower."]}, "run_times": {"this_property": ["HSE06 single point with band energies (26 atoms, 18 k-points, bands at 6 k-points, spin-polarised): 2.4 min on 16 vCPUs (AMD EPYC)."]}}